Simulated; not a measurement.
{"formula": "Be2(BO3)(OH)·H2O", "space_group": "P1", "property": "Pockels effect", "method": {"name": "r²SCAN perturbation theory for χ⁽²⁾, the Raman tensors and the Born charges, and r²SCAN+rVV10 finite displacements for the vibrations at Γ, in a clamped cell at 0 K and at low optical frequency", "program": "The DFT code, with our own scripts for combining those by Veithen, Gonze and Ghosez's formula", "known_error": "The error of these figures isn't known, since our tests against measurement counted no such run."}, "notes": ["The groups that contain hydrogen are held in one orientation here. In a real crystal such groups often turn or are disordered, which can average their share of the effect away.", "A direction in square brackets is a lattice vector's.", "The remaining notes are on the crystal's structure and ground state.", "The gap in r²SCAN+rVV10 is typically 20 to 30% too narrow, by our tests."], "caution": "Some of these results are doubtful; see the notes after them.", "structure": {"cell": {"a": 4.413, "b": 4.427, "c": 5.241, "alpha": 91.36, "beta": 91.08, "gamma": 119.84}, "sites": [["Be", "1a", 0, 0, 0], ["Be", "1a", 0.3391, 0.678, 0.2064], ["H", "1a", 0.1253, 0.8639, 0.6099], ["H", "1a", 0.2359, 0.4684, 0.583], ["H", "1a", 0.7478, 0.8681, 0.6072], ["B", "1a", 0.6704, 0.3404, 0.0981], ["O", "1a", 0.3456, 0.6987, 0.5123], ["O", "1a", 0.3617, 0.0321, 0.1011], ["O", "1a", 0.6708, 0.6499, 0.101], ["O", "1a", 0.9797, 0.3398, 0.0917], ["O", "1a", 0.9941, 0.9798, 0.6845]], "relaxed_in": "r²SCAN+rVV10", "starting_structure": "a calculated one from the Open Quantum Materials Database"}, "values": {"largest_r_pm_per_V": null, "largest_n3r_pm_per_V": null, "largest_n3r_over_the_permittivity_along_the_field_pm_per_V": null}, "ground_state": {"method": "r²SCAN+rVV10", "program": "dft", "energy_above_hull_meV_per_atom": 0, "magnetic_order": "none"}, "notes_on_the_results": {"notes": ["This run failed a check, so its figures are only in these notes, as calculated, and aren't given as values. Most of the result comes from the ions, and a proton lies in a short hydrogen bond. Harmonic vibrations describe such a bond poorly, since they leave out the proton's zero-point motion and tunnelling.", "The electrons' response keeps r²SCAN's own gap, which is about 6.2 eV on its k-mesh, though a mesh can miss the band edges. The cell is clamped, as above its acoustic resonances, so the part that a piezoelectric strain adds is left out.", "r in pm/V, with its electrons' and its ions' parts in brackets, and x along a and y in the plane of a and b: r₅₁ = +2.51 (+0.22, +2.29), r₆₁ = +2.20 (+0.22, +1.98), r₂₂ = +0.88 (+0.41, +0.47), r₁₃ = +0.88 (+0.19, +0.68), r₁₂ = +0.74 (+0.22, +0.52), r₆₂ = +0.41 (+0.43, −0.02), and the other independent entries are smaller.", "The largest coefficient for any polarisation of the light and direction of the field is 3.62 pm/V, for light polarised along [1 −1 −1] and a field at θ = 78° from z and φ = 172° from x. The clamped permittivity along that field is 7.48.", "Of that coefficient, taken as positive, the electrons give +0.45 pm/V and the ions +3.16. The ions' largest parts come from the vibrations at 256 cm⁻¹ (+1.63 pm/V, with its kinetic energy 87% on O and 10% on H), 2543 cm⁻¹ (+0.76 pm/V, with 89% on H and 11% on O) and 130 cm⁻¹ (+0.55 pm/V, with 89% on O).", "The electrons' refractive index n at low frequency is 1.486 for light polarised at θ = 4° from z and φ = −84° from x; 1.573 at θ = 86° from z and φ = 89° from x; 1.604 along a (x lies along a, and z is normal to a and b). A field E changes the refractive index n by −n³rE/2.", "The product n³r reaches 13.9 pm/V, for about the same light and field as r.", "The ratio of n³r to the clamped permittivity along the field reaches 2.04 pm/V, for light polarised at θ = 70° from z and φ = 39° from x, and a field at θ = 69° from z and φ = 47° from x. There n is 1.579, the clamped permittivity is 5.41, and r is 2.80 pm/V, of which the electrons give +0.60 pm/V and the ions +2.20. The ions' largest parts come from the vibrations at 256 cm⁻¹ (+1.01 pm/V, with its kinetic energy 87% on O and 10% on H) and 2817 cm⁻¹ (+0.41 pm/V, with 95% on H).", "A proton lies in a short hydrogen bond, which harmonic vibrations describe poorly, so the ions' part is rough."]}, "run_times": {"this_property": ["r²SCAN DFPT Raman tensors and χ⁽²⁾ with their ground state (11 atoms, 48 k-points, 100-point k-mesh for the density and further k-points of its own for the field's response): 24 s on 16 vCPUs (AMD EPYC).", "r²SCAN+rVV10 finite-difference Γ-point phonons with their ground state (11 atoms, 120 k-points): 58 s on 16 vCPUs (AMD EPYC).", "r²SCAN DFPT permittivity and Born charges with their ground state (11 atoms, 120 k-points, further k-points of its own for the field's response): 8 s on 16 vCPUs (AMD EPYC).", "Together these used 24 vCPU-minutes."]}}